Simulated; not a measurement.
{"conductor": "TiSi2 (C54)", "space_group": "Fddd", "boundary": "(311) twin boundary", "disorientation_deg": 30, "series": ["The resistance of grain boundaries in TiSi2 (C54): twins by 180° about the boundary's normal", "The resistance of the (311) twin boundary in C54 conductors"], "method": "Landauer transmission at zero bias between two semi-infinite perfect crystals, from plane-wave PAW DFT in our DFT code, in r²SCAN, PBEsol and LAK (the meta-GGA of Lebeda, Aschebrock and Kümmel), all on one structure. The junction's potential comes from a slab of 190 atoms, with about 15 Å or more of each crystal, k-points that span 38 Å or more, a Gaussian smearing of 0.1 eV and no search for lower electronic states. The program then solved that slab again with Fermi–Dirac occupations at 300 K, on k-points that it chose for an error of 1% in the resistance (122 inequivalent ones in r²SCAN, where the table of runs counts the first run's). Each crystal's potential comes from a bulk run of its own. The plane waves fade out smoothly around 360 eV in r²SCAN, 330 eV in PBEsol and 570 eV in LAK. The conductance per area, G, is averaged over the electrons' energies at 300 K, with the atoms at rest, and is summed over 634 inequivalent k-points in r²SCAN, which the program refined. With G₁ and G₂ the perfect crystals' ballistic conductances, the specific resistance is 1/G − (1/G₁ + 1/G₂)/2, a formula that takes the arriving electrons' directions to be randomised. 1 fΩ m² is 10⁻¹⁵ Ω m².", "structure_found_by": "The clean boundary is flat, ordered and at 0 K. 2,786 trials on interatomic potentials, ranked by the learned potential PET-MAD, proposed its forms, at the crystal's own composition. r²SCAN relaxed the best in a periodic bicrystal, whose boundaries are about 13 Å apart, and this is the lowest that ended soundly, or the simplest that ties with it. It was then set between two perfect crystals at r²SCAN's lattice, which were held at the offset of that bicrystal's grains, and r²SCAN relaxed the 19 Å between them again, in a slab with about 7 Å or more of each.", "tests": "On 15 ordered grain boundaries in 11 conductors, 25 Å of each crystal in the slab changed the resistance by at most 0.5%. Relaxing a region about 10 Å thicker around each of those boundaries changed its resistance by at most 2%. As a second code, SIESTA with TBtrans repeated 200 of our smaller ordered boundaries in PBEsol, on the same structures and by the same formula. Of those, 95 had a guest, and 183 were drawn at random. It gave no result on 2 more. Our DFT code's whole resistance differed from SIESTA's by a median 1.3%, and by at most 20%.", "lab_check": "We found no usable measurement of the resistance of a boundary or fault in such a compound. On elemental metals' clean boundaries this method missed its lab check, as in earlier studies, since real polycrystals resisted up to several times as much.", "results": {"r²SCAN": {"specific_resistance_fOhm_m2": 1.8, "conductance_per_fOhm_m2": 0.302, "perfect_crystal's_ballistic_conductance_per_fOhm_m2": 0.664, "percent_of_channels_reflected": 54.5, "program's_estimate_of_the_k_sum's_error_in_the_conductance_percent": 0.7}, "PBEsol": {"specific_resistance_fOhm_m2": 1.83, "conductance_per_fOhm_m2": 0.2995, "perfect_crystal's_ballistic_conductance_per_fOhm_m2": 0.663, "percent_of_channels_reflected": 54.8, "program's_estimate_of_the_k_sum's_error_in_the_conductance_percent": 0.7}, "LAK": {"specific_resistance_fOhm_m2": 1.77, "conductance_per_fOhm_m2": 0.3059, "perfect_crystal's_ballistic_conductance_per_fOhm_m2": 0.667, "percent_of_channels_reflected": 54.1, "program's_estimate_of_the_k_sum's_error_in_the_conductance_percent": 0.7}}, "range_across_methods_as_percent_of_their_mean": 3.3, "resistivity_that_one_such_boundary_across_a_line_every_10_nm_would_add_uOhm_cm": {"r²SCAN": 18.0, "PBEsol": 18.3, "LAK": 17.7}, "copper_calculated_likewise": {"boundary": "Σ5 (210)[001] symmetric tilt boundary", "specific_resistance_fOhm_m2": {"r²SCAN": 0.142, "PBEsol": 0.14, "LAK": 0.146}, "this_boundary's_over_that": {"r²SCAN": 13, "PBEsol": 13, "LAK": 12}}, "the_boundary": {"about": "In r²SCAN, for the clean boundary in the periodic bicrystal. A bond joins unlike atoms within 3.47 Å. An atom is disturbed if its neighbours lie, as a root mean square, over a tenth of the shortest bond from their places in either grain.", "lattice_constants_A": [4.779, 8.228, 8.521], "energy_J_m2": 1.215, "excess_volume_A3_per_A2": 0.2, "repeat's_area_A2": 54.5, "the_boundary's_plane_is": "a glide plane", "disturbed_atoms_per_nm2": 40.4, "net_bonds_missing_per_nm2": 11.0, "shortest_distances_A": {"bicrystal": {"Si–Si": 2.4, "Si–Ti": 2.47, "Ti–Ti": 3.13}, "bulk": {"Si–Si": 2.52, "Si–Ti": 2.55, "Ti–Ti": 3.19}}}, "its_electrons": {"method": "r²SCAN", "percent_reflected_at_0.15_eV_below_the_Fermi_level_at_it_and_0.15_eV_above": [55, 54, 54], "least_and_most_Bader_charge_e": {"between_the_crystals": {"Si": [-0.91, -0.54], "Ti": [1.22, 1.25]}, "in_the_lower_crystal": {"Ti": 1.25, "Si": -0.63}}}, "structure": {"repeat_in_the_plane_A": [[5.9227, 0.0, 0.0], [2.6501, 9.1946, 0.0]], "lower_crystal": {"fills_the_heights_below_A": 2.928, "vectors_A": [[-5.9227, 0.0, 0.0], [-2.6501, -9.1946, 0.0], [-2.8576, -3.4788, 1.5382]], "atoms_A": [["Ti", 5.611, 8.108, 10.292], ["Ti", 5.715, 5.561, 8.369], ["Si", 4.89, 2.084, 6.196], ["Si", 6.748, 3.942, 6.696], ["Si", 3.786, 3.631, 7.85], ["Si", 7.644, 7.49, 8.888]]}, "atoms_between_A": [["Si", 4.683, 9.038, 3.115], ["Si", 3.795, 4.879, 3.233], ["Si", 3.893, 1.71, 3.623], ["Ti", 5.714, 6.804, 3.756], ["Ti", 5.82, 3.636, 4.139], ["Si", 7.642, 8.733, 4.269], ["Si", 1.827, 5.56, 4.648], ["Si", 0.933, 1.394, 4.763], ["Si", 3.677, 7.427, 5.153], ["Ti", 2.859, 3.325, 5.298], ["Ti", 2.961, 0.155, 5.676], ["Si", 4.783, 5.262, 5.807], ["Si", 4.902, 2.079, 6.179], ["Si", 6.647, 7.104, 6.296], ["Si", 6.737, 3.964, 6.683], ["Ti", 2.659, 9.034, 6.843], ["Ti", 2.747, 5.875, 7.217], ["Si", 1.921, 1.793, 7.328], ["Si", 4.698, 7.795, 7.723], ["Si", 3.797, 3.624, 7.824], ["Si", 3.868, 0.486, 8.18], ["Ti", 5.714, 5.559, 8.388], ["Ti", 5.836, 2.406, 8.788], ["Si", 7.617, 7.531, 8.863], ["Si", 1.831, 4.311, 9.257], ["Si", 0.985, 0.161, 9.395], ["Si", 3.594, 6.175, 9.668], ["Ti", 2.846, 2.101, 9.85], ["Ti", 5.634, 8.157, 10.34], ["Si", 4.752, 3.955, 10.469], ["Si", 4.888, 0.792, 10.621], ["Si", 6.82, 5.921, 10.894], ["Si", 0.849, 2.726, 11.347], ["Ti", 2.667, 7.851, 11.507], ["Si", 4.639, 6.276, 11.826], ["Ti", 2.777, 4.473, 11.907], ["Si", 2.76, 0.964, 12.109], ["Si", 5.721, 0.964, 12.907], ["Ti", 5.739, 4.473, 13.109], ["Si", 7.601, 6.276, 13.191], ["Ti", 5.628, 7.851, 13.51], ["Si", 3.811, 2.726, 13.67], ["Si", 3.859, 5.921, 14.122], ["Si", 1.927, 0.792, 14.396], ["Si", 1.791, 3.955, 14.548], ["Ti", 2.672, 8.157, 14.677], ["Ti", 5.808, 2.101, 15.167], ["Si", 6.555, 6.175, 15.348], ["Si", 3.946, 0.161, 15.621], ["Si", 4.792, 4.311, 15.76], ["Si", 4.655, 7.531, 16.153], ["Ti", 2.875, 2.406, 16.229], ["Ti", 2.752, 5.559, 16.628], ["Si", 0.907, 0.486, 16.837], ["Si", 6.758, 3.624, 17.193], ["Si", 7.66, 7.795, 17.294], ["Si", 4.882, 1.793, 17.688], ["Ti", 5.709, 5.875, 17.8], ["Ti", 5.62, 9.034, 18.174], ["Si", 3.776, 3.964, 18.334], ["Si", 3.686, 7.104, 18.721], ["Si", 1.941, 2.079, 18.837], ["Si", 1.821, 5.262, 19.21], ["Ti", 5.923, 0.155, 19.34], ["Ti", 5.821, 3.325, 19.719], ["Si", 6.638, 7.427, 19.864], ["Si", 3.894, 1.394, 20.254], ["Si", 4.788, 5.56, 20.369], ["Si", 4.68, 8.733, 20.747], ["Ti", 2.858, 3.636, 20.878], ["Ti", 2.752, 6.804, 21.261], ["Si", 0.931, 1.71, 21.393], ["Si", 6.756, 4.879, 21.784], ["Si", 7.644, 9.038, 21.901]], "upper_crystal": {"fills_the_heights_above_A": 22.089, "vectors_A": [[5.9227, 0.0, 0.0], [2.6501, 9.1946, 0.0], [2.8576, 3.4788, 1.5382]], "atoms_A": [["Ti", 2.961, 1.087, 22.8], ["Ti", 2.858, 3.634, 20.878], ["Si", 3.683, 7.11, 18.705], ["Si", 1.825, 5.253, 19.205], ["Si", 4.786, 5.563, 20.358], ["Si", 0.929, 1.705, 21.397]]}}, "run_times": ["r²SCAN relaxation between two leads, in our DFT code (128 atoms): 16 s on one H200.", "r²SCAN transmission in our DFT code (190 atoms): 263 s on one H200.", "PBEsol transmission in our DFT code (190 atoms): 262 s on one H200.", "LAK transmission in our DFT code (190 atoms): 480 s on one H200."]}